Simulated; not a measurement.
{"formula": "Mg2Pd3Al", "space_group": "P-3m1", "property": "Bader charges", "method": {"name": "r²SCAN, with Bader's analysis of the density", "program": "our DFT code", "known_error": "In our tests on over 100 crystals, our DFT code's and VASP's mean charges of an element differed by 0.01 e in the median, and by about 0.3 e at most, in perchlorates, where our DFT code's match a calculation with all the electrons."}, "notes": ["Sites are numbered by element in the order of the structure's list, and are given only where an element's atoms differ by 0.05 e or more.", "A Bader charge is not an oxidation state: in a salt it's usually smaller, and in an alloy it also counts how the atoms share the space.", "Our own script averages the atoms' charges, and gives any maximum of the density on a bond between two like atoms of a non-metal or metalloid to those atoms.", "Electrons between the atoms, as in an electride, count as an atom's unless the density has a maximum there."], "structure": {"cell": {"a": 4.398, "c": 5.405}, "sites": [["Mg", "2d", "1/3", "2/3", 0.1642], ["Pd", "1a", 0, 0, 0], ["Pd", "2d", "1/3", "2/3", 0.6552], ["Al", "1b", 0, 0, 0.5]], "relaxed_in": "r²SCAN", "starting_structure": "a calculated one from the Alexandria database"}, "values": {"mean_charges_e": {"Mg": 1.6, "Pd": -1.58, "Al": 1.55}, "charges_of_unlike_sites_e": {"Pd1": -1.62, "Pd2": -1.56}, "mean_basin_volumes_Å3": {"Mg": 5.3, "Pd": 23.9, "Al": 8.4}}, "ground_state": {"method": "r²SCAN", "program": "our DFT code", "energy_above_hull_meV_per_atom": 1, "magnetic_order": "none"}, "run_times": {"this_property": ["Our DFT code, r²SCAN single point with Bader charges (6 atoms, 972 k-points): 14 s on 4 vCPUs (AMD EPYC)."]}}